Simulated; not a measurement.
{"formula": "Au2O3", "space_group": "Fdd2", "property": "elastic stiffness", "method": {"name": "r²SCAN, from the stresses under strains of about 1% with the atoms relaxed, at 0 K", "program": "dft", "known_error": "In our tests of r²SCAN on semiconductors and insulators without moments, the bulk modulus was typically 6% from the measured one (167 crystals), and the shear modulus 4%, mostly too high (57)."}, "notes": ["The constants are the independent ones, in Voigt's notation, with x along a and y in the plane of a and b.", "The first three moduli are a polycrystal's, as Hill's means of Reuss's and Voigt's bounds, and they give the sound speeds and the Debye temperature. The hydrostatic bulk modulus is a single crystal's, in the limit of zero pressure. The minimum conductivity is Cahill's estimate of what vibrations alone would carry in the same solid fully disordered, at high temperature, and isn't the crystal's.", "An elastically stable crystal can still have unstable vibrations.", "The values leave out spin–orbit coupling.", "The remaining notes are on the crystal's structure and ground state.", "In our tests on compounds of Rh, Ir, Pd, Pt or Au with oxygen or a halogen, the gap in r²SCAN was typically 30 to 50% narrower than HSE06's, which may itself be too wide."], "values": {"bulk_modulus_GPa": 104, "shear_modulus_GPa": 45.5, "young_modulus_GPa": 119, "poisson_ratio": 0.31, "elastically_stable": true, "elastic_constants_GPa": {"C11": 213, "C12": 79.6, "C13": 87.8, "C22": 237, "C23": 77.1, "C33": 94.8, "C44": 48.3, "C55": 36.9, "C66": 66.4}, "density_g_per_cm3": 11.1, "hydrostatic_bulk_modulus_GPa": 92.7, "bulk_modulus_bounds_GPa": [92.7, 115], "shear_modulus_bounds_GPa": [40.6, 50.3], "universal_anisotropy_index": 1.4, "bulk_over_shear_modulus": 2.28, "young_moduli_along_x_y_z_GPa": [131, 174, 49.1], "linear_compressibilities_along_x_y_z_per_TPa": [0.5, 1.05, 9.24], "longitudinal_sound_speed_km_per_s": 3.85, "transverse_sound_speed_km_per_s": 2.03, "mean_sound_speed_km_per_s": 2.26, "debye_temperature_K": 285, "minimum_lattice_thermal_conductivity_W_per_m_K": 0.79}, "measured": ["Measured: density 11.33 g/cm³.", "Measured: density 10.61 g/cm³."], "structure": {"cell": {"a": 10.539, "b": 12.871, "c": 3.907}, "sites": [["Au", "16b", 0.1168, 0.2045, 0], ["O", "8a", 0, 0, 0.0648], ["O", "16b", 0.0188, 0.3321, 0.1348]], "relaxed_in": "r²SCAN", "starting_structure": "a measured one from the Crystallography Open Database"}, "ground_state": {"method": "r²SCAN", "program": "dft", "energy_above_hull_meV_per_atom": 0, "magnetic_order": "none"}, "run_times": {"this_property": ["r²SCAN relaxation in a fixed cell for the elastic constants, 6 runs (10 atoms, 160 k-points): from 9 s (4 steps) to 13 s (5 steps) on 16 vCPUs (AMD EPYC), summing to 67 s.", "r²SCAN relaxation in a fixed cell for the elastic constants (10 atoms, 160 k-points, 2 steps): 14 s on 4 vCPUs (AMD EPYC).", "Together these used 19 vCPU-minutes."]}}